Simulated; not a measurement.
{"formula": "La2MgCSb", "space_group": "P4/mmm", "property": "Mössbauer parameters", "of": {"nucleus": "121Sb"}, "method": {"name": "r²SCAN", "program": "dft", "known_error": "In our tests its isomer shifts missed 16 measured ones by 0.5 mm/s on average, and its quadrupole couplings missed 83 measured ones of various elements, three of them Sb's, by 10% in the median."}, "notes": ["The parameters are for atoms at rest. Velocities are for the γ ray of 37.13 keV. The coupling is eQVzz, for the ground level's tabulated quadrupole moment Q of −543 mb (Stone, IAEA, INDC(NDS)-0833, 2021).", "The isomer shift is against InSb, from the density at the nucleus by a straight line that is fitted to the measured shifts of 16 sites. In our tests that line put InSb itself at +0.47 mm/s, and not at zero. How well it ranks similar crystals hasn't been tested.", "Spin–orbit coupling is left out, which can move the gradients at and beside Sb. In our tests it moved some heavy elements' by next to nothing, and Bi's in Bi₂Se₃ by over half."], "structure": {"cell": {"a": 5.313, "c": 4.407}, "sites": [["La", "2e", 0, 0.5, 0.5], ["Mg", "1a", 0, 0, 0], ["C", "1b", 0, 0, 0.5], ["Sb", "1c", 0.5, 0.5, 0]], "relaxed_in": "r²SCAN", "starting_structure": "a calculated one from the Alexandria database"}, "values": {"sites": {"Sb": {"isomer_shift_mm_per_s": 1.14, "quadrupole_coupling_mm_per_s": 5.56, "Vzz_1e21_V_per_m2": -12.7, "asymmetry": 0, "Vzz_axis": "along c"}}}, "ground_state": {"method": "r²SCAN", "program": "dft", "energy_above_hull_meV_per_atom": 114, "magnetic_order": "none"}, "notes_on_the_results": {"notes": ["By Löwdin's projections, Sb's valence shell holds 1.57 s and 3.95 p electrons, of which the p orbital along the axis of Vzz holds 1.32 electrons, and the two across it 1.32 each on average. These counts move charge from anions to cations, so they compare only between sites with like neighbours, and to about 0.03 electron. In our tests an imbalance of under 0.2 electron followed the gradient poorly. In a few test crystals an s electron was worth about −19 mm/s of shift, and a p electron +1."]}, "run_times": {"this_property": ["r²SCAN single point with electric field gradients, 2 runs (5 atoms): 23 s (1,458 k-points) and 40 s (3,146 k-points) on 4 vCPUs (Intel Xeon).", "r²SCAN single point (5 atoms, 686 k-points): 17 s on 4 vCPUs (Intel Xeon).", "Together these used 5.3 vCPU-minutes."]}}